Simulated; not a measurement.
{"formula": "CuMnIrO6", "space_group": "P-1", "property": "magnetic ordering temperature, exchange couplings and magnons", "method": {"name": "r²SCAN linear response, with a classical Monte Carlo", "program": "The DFT code and UppASD 6.0.2"}, "notes": ["These values belong to the calculated collinear order, which may well not be the real one, and another order would have others.", "The spins are turned slightly, with all the electrons free to relax, and the energy is mapped on E = −Σ J e·e over pairs of unit vectors, so a positive J favours parallel spins.", "The response leaves out the U with which the crystal was relaxed.", "The model leaves out anisotropy, which can hold a collinear order against a small gain.", "The Curie–Weiss temperature is much rougher than an ordering temperature, and can have the wrong sign where couplings compete.", "A coupling's neighbours are the number of such pairs that an atom of its first site has, on average.", "An element's sites are numbered as they come in the structure.", "The values leave out spin–orbit coupling.", "The remaining notes are on the crystal's structure and ground state.", "With spin–orbit coupling a gap in r²SCAN+U is usually too narrow, so it needn't be nearer the real one than the gap without.", "The magnetic orders were compared without spin–orbit coupling, which is strong on Ir, and can change which is lowest.", "r²SCAN+U can choose the wrong magnetic order, or give one to a crystal that really has none.", "Where Cu is beyond divalent, the gap and the moments can be false: r²SCAN with a U gave both to LaCuO₃, whose films are paramagnetic metals (Wang et al., arXiv:2504.07369, 2025).", "With a U, an order of the d orbitals can distort a crystal far more than it really does."], "caution": "Some of these results are doubtful; see the notes after them.", "structure": {"cell": {"a": 4.903, "b": 4.91, "c": 8.828, "alpha": 93.15, "beta": 92.55, "gamma": 117.65}, "sites": [["Cu", "1a", 0, 0, 0], ["Cu", "1b", 0, 0, 0.5], ["Mn", "2i", 0.3292, 0.6697, 0.2497], ["Ir", "2i", 0.3345, 0.6673, 0.7489], ["O", "2i", 0.008, 0.6605, 0.8678], ["O", "2i", 0.0152, 0.6649, 0.3708], ["O", "2i", 0.3327, 0.9812, 0.1318], ["O", "2i", 0.3412, 0.9929, 0.6327], ["O", "2i", 0.3719, 0.382, 0.3656], ["O", "2i", 0.3826, 0.3773, 0.8652]], "relaxed_in": "r²SCAN+U (U = 3 eV on Cu and 1.7 eV on Mn)", "starting_structure": "a calculated one from the Alexandria database"}, "values": {"neel_temperature_K": null, "mean_field_temperature_K": null, "curie_weiss_temperature_K": -198, "model_keeps_the_order": false, "magnon_bandwidth_meV": null, "mean_spins_with_what_they_induce_μB": {"Cu2": 0.77, "Cu1": 0.76, "Mn": 2.85, "Ir": 2.44}, "chief_couplings": [{"pair": "Mn–Ir", "distance_Å": 2.83, "neighbours": 1, "spins": "opposed", "J_meV": -13.5}, {"pair": "Mn–Ir", "distance_Å": 2.89, "neighbours": 1, "spins": "parallel", "J_meV": -3.0}, {"pair": "Mn–Ir", "distance_Å": 2.89, "neighbours": 1, "spins": "opposed", "J_meV": -1.5}, {"pair": "Cu2–Ir", "distance_Å": 3.49, "neighbours": 2, "spins": "opposed", "J_meV": -8.6}, {"pair": "Cu2–Ir", "distance_Å": 3.57, "neighbours": 2, "spins": "opposed", "J_meV": -14.6}, {"pair": "Cu1–Mn", "distance_Å": 3.5, "neighbours": 2, "spins": "opposed", "J_meV": -4.3}, {"pair": "Cu1–Ir", "distance_Å": 3.5, "neighbours": 2, "spins": "parallel", "J_meV": -10.3}, {"pair": "Cu1–Ir", "distance_Å": 3.56, "neighbours": 2, "spins": "opposed", "J_meV": -14.5}, {"pair": "Cu1–Ir", "distance_Å": 3.8, "neighbours": 2, "spins": "opposed", "J_meV": 8.8}, {"pair": "Cu2–Mn", "distance_Å": 3.51, "neighbours": 2, "spins": "parallel", "J_meV": -5.1}, {"pair": "Ir–Ir", "distance_Å": 5.08, "neighbours": 2, "spins": "opposed", "J_meV": -7.7}, {"pair": "Ir–Ir", "distance_Å": 5.08, "neighbours": 1, "spins": "parallel", "J_meV": 2.8}, {"pair": "Ir–Ir", "distance_Å": 5.08, "neighbours": 1, "spins": "opposed", "J_meV": 0.1}]}, "ground_state": {"method": "r²SCAN+U", "program": "dft", "energy_above_hull_meV_per_atom": 65, "magnetic_order": "antiferromagnetic"}, "notes_on_the_results": {"notes": ["In this calculation it is an insulator, with a gap of 0.39 eV. That is judged on a k-mesh, between whose points so narrow a gap may close. The moments on O2 (0.12 μB), O4 (0.12 μB), O5 (0.20 μB), O6 (0.24 μB), O3 (0.12 μB) and O1 (0.14 μB) count as induced, and not as spins. Induced moments are by Hirshfeld's partitioning.", "All of one atom's couplings add up to: Cu2 +69.5, Cu1 +20.3, Mn +19.8, Ir +57.7 meV. In such a sum each counts as positive where it favours this order. The model fades them out between 7 and 14 Å, and each sum is of the faded ones, though the chief couplings are given whole. Couplings that aren't listed change these sums markedly. In the model, parallel spins lie 51 meV per spin above this order, with the structure held.", "Cooled in UppASD, the model ends in a spiral or canted state, 5.3 meV per spin below this order. That gain is 20.6% of the cooled state's energy. In that state the Cu1–Ir pairs at 3.50 Å that are parallel in this order have a mean cosine of −0.81, and the Cu1–Ir pairs at 3.80 Å that are opposed in this order have a mean cosine of +0.80.", "In a classical Monte Carlo (UppASD) the cooled state orders at 130 K, against 256 K in mean field. Since that state isn't the collinear order that was calculated, neither of its temperatures is given as a value. Couplings from small turns may not hold so far from the calculated order, so they suggest only that turning some spins would lower it.", "The response is on a k-mesh of 84 points, with a smearing of 0.05 eV.", "With the same couplings, quantum spins that all had one S would have mean-field and Curie–Weiss temperatures (S + 1)/S times as large as these classical ones. But the model's moments differ in size, and if the real spins do too, no such factor holds.", "For Cr, Mn, Fe and Ni, r²SCAN's couplings are usually too strong (judging by Alaei et al., arXiv:2504.15764). Classical spins order too low, which partly hides that in the temperature.", "On Cu, r²SCAN's magnons are probably too high, as Sr₂CuO₂Cl₂'s are by nearly half.", "The remaining notes are on the crystal's structure and ground state.", "The crystal's structure is within 0.1 Å of space group C2/c.", "The crystal's relaxation began in space group P-31c with 18 atoms in the primitive cell, and didn't keep that symmetry.", "The ground state's band edges weren't searched for again with spin–orbit coupling, so its gap with that may be too wide.", "The crystal has moments on Ir, which has no U, and in our tests on such compounds the gap in r²SCAN+U was typically a third of HSE06's."]}, "run_times": {"this_property": ["r²SCAN single point (36 atoms, 48 k-points, spin-polarised, light settings): 66 s on 16 vCPUs (Intel Xeon).", "r²SCAN single point with exchange couplings (36 atoms, 84 k-points, spin-polarised): 11 min on 16 vCPUs (Intel Xeon).", "UppASD, classical Heisenberg Monte Carlo temperature scan with the model's ground state (12 spins and 2,252 couplings per cell, supercells of some thousands of spins): 3.5 min on 2 vCPUs (AMD EPYC).", "Together these used 3.2 vCPU-hours."]}}